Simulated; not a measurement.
{"formula": "(NH4)2PaF7", "space_group": "P2_1/c", "property": "refractive index and optical absorption", "method": {"name": "r²SCAN with spin–orbit coupling, by independent particles, with the shift that would give HSE06's gap without the coupling, and without excitons, local fields or phonons", "program": "dft", "known_error": "In our tests it missed 15 measured gaps of compounds of Tl, Pb or Bi by 0.4 eV on average, mostly too low, and eight refractive indices were 4% too high."}, "notes": ["Each transition is smeared by 0.1 eV, which limits how well an onset is placed.", "The remaining notes are on the crystal's structure and ground state.", "Few compounds of Pa have been made, so a missing competing phase is likelier than usual.", "Where empty 5f levels set the gap, that in r²SCAN+rVV10 can be far narrower than a hybrid functional's, and we haven't tested it against measurement.", "With spin–orbit coupling a gap in r²SCAN+rVV10 is usually too narrow, so it needn't be nearer the real one than the gap without."], "caution": "The crystal's structure or ground state is in some doubt; see the notes after the results.", "values": {"refractive_index_at_long_wavelengths": 1.55, "electronic_permittivity": 2.41, "refractive_index_at_589_nm": 1.57, "refractive_index_at_589_nm_by_polarisation": {"along a": 1.55, "along c": 1.57, "along b": 1.58}, "birefringence_at_long_wavelengths": 0.027, "birefringence_at_589_nm": 0.03, "abbe_number": 58, "onset_of_direct_absorption_at_1_per_μm_eV": 5.98, "onset_above_band_gap_eV": 0.01, "onset_of_direct_absorption_at_10_per_μm_eV": 6.32, "direct_absorption_at_589_nm_per_μm": 0, "efficiency_of_an_ideal_solar_cell_0.5_μm_thick_by_direct_absorption_percent": 0.0}, "structure": {"cell": {"a": 8.069, "b": 6.838, "c": 11.717, "beta": 90.36}, "sites": [["N", "4e", 0.0567, 0.0356, 0.3283], ["N", "4e", 0.4355, 0.5162, 0.1698], ["H", "4e", 0.0287, 0.5578, 0.1085], ["H", "4e", -0.0012, 0.0504, 0.2508], ["H", "4e", 0.1082, 0.6015, 0.8342], ["H", "4e", 0.1489, 0.1384, 0.336], ["H", "4e", 0.3491, 0.5937, 0.2157], ["H", "4e", 0.3756, 0.0918, 0.6252], ["H", "4e", 0.5203, 0.0422, 0.7262], ["H", "4e", 0.4951, 0.6105, 0.1164], ["Pa", "4e", 0.2473, 0.5246, 0.4951], ["F", "4e", 0.0001, 0.5781, 0.5943], ["F", "4e", 0.1856, 0.2461, 0.0783], ["F", "4e", 0.2016, 0.6652, 0.019], ["F", "4e", 0.2065, 0.6638, 0.3246], ["F", "4e", 0.3156, 0.1923, 0.8657], ["F", "4e", 0.3284, 0.5786, 0.6673], ["F", "4e", 0.4911, 0.6647, 0.4551]], "relaxed_in": "r²SCAN+rVV10", "starting_structure": "a measured one from the Crystallography Open Database"}, "ground_state": {"method": "r²SCAN+rVV10", "program": "dft", "energy_above_hull_meV_per_atom": 0, "magnetic_order": "none"}, "notes_on_the_results": {"notes": ["Every transition is moved up by 1.68 eV, which without the coupling would make the least direct gap 6.35 eV, as in HSE06. The coupling narrows r²SCAN's least direct gap by 0.37 eV, to 4.30 eV, which the shift makes 5.98 eV. It narrows r²SCAN's band gap by 0.34 eV, and the same change turns the 6.31 eV in HSE06 into 5.97 eV.", "The polarisations' onsets lie close together: their spread, from where one reaches 1 per μm to where all do, is 0.05 eV.", "Up to 13 eV, the mean ε₂, smoothed by 0.1 eV, has peaks of 1.5 at 7.1 eV and 1.8 at 7.8 eV.", "Without the coupling, by the same functional and shift, absorption would reach 1 per μm at 6.38 eV, which is 0.07 eV above its band gap of 6.31 eV; the index at 589 nm would be 1.57; the Abbe number would be 56.6; a film's efficiency would be 0.0%.", "Local fields would lower the index and the absorption most for light polarised perpendicular to its chains. r²SCAN misplaces the f levels of Pa, so the transitions from or to them are unreliable.", "The remaining notes are on the crystal's structure and ground state.", "The ground state's band edges weren't searched for again with spin–orbit coupling, so its gap with that may be too wide."]}, "run_times": {"this_property": ["r²SCAN single point, 2 runs (72 atoms): 10 s (18 k-points) and 23 s (72 k-points) on 16 vCPUs (AMD EPYC).", "r²SCAN single point with band energies, 3 runs (72 atoms, 18 k-points): from 14 s (bands at 10 k-points) to 42 s (bands at 67 k-points) on 16 vCPUs (AMD EPYC), summing to 78 s.", "HSE06 single point with band energies (72 atoms, 8 k-points, bands at 5 k-points): 5.3 min on 16 vCPUs (AMD EPYC).", "r²SCAN+SOC single point with band energies (72 atoms, 18 k-points, with a search for the band edges over many further k-points): 31 s on 16 vCPUs (AMD EPYC).", "r²SCAN+SOC single point with independent-particle optics (72 atoms, 24 k-points, 192-point k-mesh for the optics, 424 empty bands): 74 min on 32 vCPUs (AMD EPYC).", "r²SCAN single point with independent-particle optics, 2 runs (72 atoms, 24 k-points, 372 bands): 69 s (k·p interpolation between the k-points) and 1.9 min (192-point k-mesh for the optics) on 16 vCPUs (AMD EPYC).", "Together these used 42 vCPU-hours."]}}